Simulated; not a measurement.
{"formula": "MgSnAs2", "space_group": "I-42d", "property": "surface energy and band edges", "of": {"face": "(1 0 1)", "termination": "half a plane of As, with Mg at 0.68 Å, As at 1.35 Å and Sn at 2.03 Å beneath it as cut"}, "method": {"name": "r²SCAN+rVV10 on a slab, with HSE06 for the band edges that are marked so", "program": "dft", "known_error": "In our tests on ten faces, ionisation energies were on average 0.4 eV off in HSE06 and 0.8 in r²SCAN, and up to 1.1 and 1.7 too low (MgO), and seven faces' affinities 0.3 and 0.4 eV off on average, and up to 0.9 and 1.2; the surface energy is untested."}, "notes": ["The cut leaves half of one plane on each side, and a face that ends in a whole plane can have very different values.", "The cut breaks 7.4 Mg–As (2.61 Å) and 2.5 Sn–As (2.61 Å) bonds per nm², for the two new faces together.", "The slab is bare and stoichiometric. A learned potential (PET-OMat) chose its cut and starting positions, from which r²SCAN+rVV10 relaxed it, with its middle held. A reconstruction may have been missed.", "The values leave out spin–orbit coupling."], "caution": "Some of these results are doubtful; see the notes after them.", "structure": {"cell": {"a": 6.072, "c": 11.871}, "sites": [["Mg", "4a", 0, 0, 0], ["Sn", "4b", 0, 0, 0.5], ["As", "8d", 0.2499, 0.25, 0.125]], "relaxed_in": "r²SCAN+rVV10", "starting_structure": "a calculated one from the Materials Project", "slab": {"atoms": 64, "thickness_A": 21.6, "surface_cell": {"a": 6.07, "b": 13.33, "gamma": 90.0}}}, "values": {"surface_energy_J_per_m2": 0.87, "ionisation_energy_eV": 4.75, "electron_affinity_eV": 3.74, "ionisation_energy_hse06_eV": 4.9, "electron_affinity_hse06_eV": 3.6, "gap_at_face_eV": 1.01, "tensile_surface_stress_averaged_over_directions_N_per_m": 1.9, "outer_atoms_move_out_from_slab_middle_A": {"As": -0.35}}, "ground_state": {"method": "r²SCAN+rVV10", "program": "dft", "energy_above_hull_meV_per_atom": 0, "magnetic_order": "none"}, "notes_on_the_results": {"notes": ["Relaxing forms new As–As bonds of 2.54 Å.", "It moves Mg atoms by up to 1.2 Å, so the values are of a face that has rearranged, and may no longer end as it was cut.", "Another cut of this face gives 0.97 J/m², as the mean of its two sides.", "Another cut of this face gives 0.85 J/m², as the mean of its two sides.", "The remaining notes are on the crystal's structure and ground state.", "At its size, the gap in r²SCAN+rVV10 is typically 20 to 40% too narrow, by our tests, and can be under half the real one."]}, "run_times": {"this_property": ["The learned potential PET-OMat, first guess at the structure, which DFT may not use (8 atoms): 9 s on 4 vCPUs (Intel Xeon).", "The learned potential PET-OMat, screening and relaxations of candidate slabs, 3 runs (at most 128 atoms): from 52 s (1 face) to 4.3 min (13 faces) on 16 vCPUs (AMD EPYC), summing to 6.1 min.", "r²SCAN+rVV10 relaxation in a fixed cell, 11 runs (cell with vacuum): from 29 s (24 atoms, 9 k-points, 5 steps) to 3.4 min (64 atoms, 8 k-points, 7 steps) on 16 vCPUs (AMD EPYC), summing to 15 min.", "r²SCAN+rVV10 single point, 7 runs: from 10 s (8 atoms, 54 k-points) to 50 s (16 atoms, 105 k-points) on 4 vCPUs (AMD EPYC), summing to 3.0 min.", "r²SCAN+rVV10 single point, 21 runs: from 16 s (16 atoms, 90 k-points) to 3.7 min (64 atoms, 40 k-points, cell with vacuum) on 16 vCPUs (AMD EPYC), summing to 22 min.", "r²SCAN+rVV10 single point with band energies, 4 runs (cell with vacuum): from 51 s (40 atoms, 9 k-points, bands at 20 k-points) to 2.9 min (64 atoms, 12 k-points, bands at 17 k-points) on 16 vCPUs (AMD EPYC), summing to 8.9 min.", "r²SCAN+rVV10 single point with band energies, 2 runs (8 atoms, bands at 1 k-point): 8 s (75 k-points) and 8 s (32 k-points) on 4 vCPUs (AMD EPYC).", "HSE06 single point with band energies (8 atoms, 75 k-points, bands at 2 k-points): 43 s on 16 vCPUs (Intel Xeon).", "HSE06 single point, 3 runs (cell with vacuum): from 4.8 min (24 atoms, 4 k-points) to 64 min (48 atoms, 6 k-points) on 16 vCPUs (AMD EPYC), summing to 80 min.", "HSE06 single point, 2 runs (48 atoms, 6 k-points, cell with vacuum): 34 to 43 min each on 32 vCPUs (AMD EPYC).", "Together these used 77 vCPU-hours.", "These runs were for 5 cuts of its faces together."]}}